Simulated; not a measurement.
{"formula": "AlO(OH)", "space_group": "Pnma", "property": "the elastic constants, and the bulk, shear and Young's moduli", "method": {"name": "small strains, starting from the crystal as relaxed in r²SCAN+rVV10", "program": "our DFT code", "run_in": "r²SCAN+rVV10", "as_run": ["Our DFT code strained the relaxed crystal, in r²SCAN+rVV10."], "in_general": "The cell is strained slightly along each independent direction, its atoms are relaxed, and the elastic constants are read from the stresses, in the ground state's own method and magnetic order. The moduli are Hill's means for a dense polycrystal at 0 K. They say how a perfect crystal gives at first, and nothing of when it yields or breaks. Our DFT code, VASP or ABINIT gives the forces and stresses, and our own scripts fit the constants to them. Outside our DFT code they also relax the atoms, and they correct VASP's stress for its cutoff."}, "notes": ["Our DFT code strained the relaxed crystal, in r²SCAN+rVV10."], "structure": {"cell": {"a": 9.398, "b": 2.837, "c": 4.379}, "sites": [["Al", "4c", 0.1439, 0.25, 0.0466], ["O", "4c", 0.3017, 0.25, 0.7912], ["O", "4c", 0.4462, 0.25, 0.3022], ["H", "4c", 0.4109, 0.25, 0.0873]], "relaxed_in": "r²SCAN+rVV10", "starting_structure": "a measured one from the Crystallography Open Database"}, "values": {"bulk_modulus_in_GPa": 160, "shear_modulus_in_GPa": 124, "Young's_modulus_in_GPa": 296}, "notes_on_the_results": {"notes": ["Elastic constants in GPa (atoms relaxed under strains of about 1%, x along a and y in the plane of a and b): C₁₁ = 355, C₁₂ = 95.9, C₁₃ = 76.9, C₂₂ = 406, C₂₃ = 48.8, C₃₃ = 267, C₄₄ = 100, C₅₅ = 125, C₆₆ = 134.", "A polycrystal, by Hill's mean: bulk modulus 160 GPa, shear modulus 124 GPa, Young's modulus 296 GPa, Poisson's ratio 0.19."]}, "run_times": {"this_calculation": ["Our DFT code, r²SCAN+rVV10 relaxation in a fixed cell for the elastic constants, 7 runs (16 atoms, 160 k-points): from 9 s (1 step) to 45 s (6 steps) on 4 vCPUs, summing to 3.2 min."]}}